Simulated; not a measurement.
{"formula": "Ni7ZnAs2", "space_group": "I4/mmm", "property": "barrier to an atom's migration", "of": {"atom": "Ni", "mechanism": "interstitial", "path": "the easiest that leads in all three directions"}, "method": {"name": "r²SCAN in a supercell, on paths from nudged elastic bands in the learned potential PET-MAD", "program": "The DFT code, with UPET 0.3.1 and ASE 3.30 for the paths", "known_error": ""}, "notes": ["The barrier is the least energy, above the lowest form of one isolated interstitial, at which the hops that were found join into one network in three directions. The energy to make the interstitial, its binding to other defects, and zero-point motion are left out.", "The supercell has 90 atoms and repeats every 11.0 Å, with the crystal's lattice held. The interstitial is neutral, since the crystal is a metal.", "The potential's own figures, the hops' lengths and the size corrections come from structures that the learned potential PET-MAD relaxed and DFT didn't. The potential was trained on r²SCAN.", "Each energy has its own size correction, for the strain between the defect and its periodic copies, which the potential finds in a cell of 180 atoms. The nearest copies lie hardly farther off in the larger cell, so it shows only part of the strain.", "An element's sites are numbered in the order in which the structure lists them.", "The search follows a limited number of forms and hops, and can miss a lower path.", "Fixed settings of the search for hops, unless a run says otherwise: BFGS relaxes the defect's forms to 0.015 eV/Å or for 150 steps, whichever comes first. Each hop is first relaxed halfway along, in up to 5 of the roomiest ways past the atoms in between. Only hops that may bear on a barrier, and a few more, get a band, by one of those ways. Another way gets one only if its middle lies below that band's top, so a lower way can be missed. A band starts with 5 to 9 images between its ends, and has springs of 1 eV/Å² and the improved tangent. FIRE moves it to 0.3 eV/Å or for 25 steps, and then, with its top image climbing and looser limits for the others, to 0.04 eV/Å or for 80 steps. A band that passes a resting place is split there. A top image that hasn't settled is then moved on its own, by BFGS. A hop is given up if its ends relax to other places, if over 0.12 eV/Å is left on its top image, or if an atom jumps over 2.2 Å between images. In a larger cell BFGS relaxes each form and saddle to 0.01 eV/Å or for 110 steps, with a saddle kept from moving along its unstable mode, or along its band if none is found. It counts as lost there if its fastest atom's distance to one of its 4 nearest neighbours changes by over 0.3 Å. Any band still running 120 minutes into the search is stopped, and so is any relaxation at 180 minutes.", "Fixed settings of the denser bands in PET-MAD: up to 12 hops that still have no saddle, and may decide the easiest path or the barrier that was asked for, get such bands from two starts, and keep the lower. Those have 7 to 35 images between their ends, whatever number the run has set, and springs of 5 eV/Å². FIRE moves them whole for up to 250 steps, and only then do their top images climb, by BFGS. They are given up 220 minutes into the search, and in this potential the search's other two limits on time are 180 minutes longer than usual.", "Fixed settings of DFT's correction of a hop: it takes up to 10 quasi-Newton steps, which start from the potential's force constants and move no atom over 0.2 Å. They end once the next is predicted to change the energy by under 0.02 eV, or 0.06 after the last that is allowed, and that change is added. A saddle whose first forces reach 0.15 eV/Å (rms) is also tested by a step off it, if any step is left."], "caution": "Some of these results are doubtful; see the notes after them.", "values": {"barrier_in_all_three_directions_eV": 3.63, "hops_calculated_in_DFT": [{"between": "form A and form A", "atoms_move_in_step": false, "atoms_move_by_Å": [5.18, 2.33], "saddle_above_the_lowest_form_eV": 3.63}], "neighbours_of_the_atom_that_moves_farthest": {"at_the_limiting_saddle": "2 Ni at 2.16 to 2.34 Å and 2 Zn at 2.25 Å", "nearest_other_atom_there": "Ni at 2.71 Å", "nearest_Ni_there_had_they_not_moved": "1.38 to 2.27 Å"}, "size_correction_in_the_barrier_eV": -0.02, "by_the_learned_potential_alone": {"barrier_in_all_three_directions_eV": 3.82, "energies_along_the_limiting_hop_without_size_correction_eV": [0.19, 0.28, 0.63, 0.97, 1.07, 0.95, 0.88, 0.94, 1.06, 0.98, 0.64, 0.29, 0.19, 0.41, 0.93, 1.33, 1.27, 1.09, 1.07, 1.19, 1.59, 2.22, 2.96, 3.6, 3.84, 3.62, 2.98, 2.24, 1.61, 1.22, 1.08, 1.17, 1.33, 1.22, 0.78, 0.31, 0.2], "limiting_hop_bows_by_Å": 1.1}}, "structure": {"cell": {"a": 3.654, "c": 18.413}, "sites": [["Ni", "2a", 0, 0, 0], ["Ni", "4d", 0, 0.5, 0.25], ["Ni", "8g", 0, 0.5, 0.0925], ["Zn", "2b", 0, 0, 0.5], ["As", "4e", 0, 0, 0.1694]], "relaxed_in": "r²SCAN", "starting_structure": "a calculated one from the Alexandria database"}, "ground_state": {"method": "r²SCAN", "program": "dft", "energy_above_hull_meV_per_atom": 29, "magnetic_order": "none"}, "notes_on_the_results": {"notes": ["As the potential relaxes it, without DFT, the interstitial can rest in several forms. The lowest turned up only along one of the paths, and is spread out, with 4 Ni atoms off their sites in place of 3, whose sites span 5.17 Å. Form A, which is 0.19 eV higher, is at (0.00, 0.00, 0.33), with 8 Ni at 2.41 Å and 4 As at 2.56 Å. Form B, which is 0.45 eV higher, is a pair of Ni atoms 3.34 Å apart, in place of one on a site of Ni2.", "The path passes a resting place that DFT didn't calculate, and that the potential, on a structure that it alone relaxed, puts within 0.19 eV of the lowest form. If DFT had it lower than that form, the barrier would be higher by the difference. The path also needs 1 other kind of hop, with a lower saddle, which this calculation left to the potential.", "In the potential, and before any correction for the cell's size, the limiting hop has a resting place on the way, 3.64 eV below the saddle.", "On the potential's interstitial and saddle, r²SCAN found forces of 0.07 eV/Å (rms). Relaxing them in r²SCAN moved atoms by up to 0.05 Å. That took 1 step for the interstitial and 1 step for the saddle.", "Of 40 candidate hops, the potential has a finished band for 33. The search dropped 7 of the 40 beforehand, for lying over about 5 eV halfway or for sliding to another resting place. With no correction for the cell's size, it has the limiting hop's top at 3.84 eV. The lowest hops that this calculation left to the potential are one from form B to form B, in which the interstitial only turns in place, 4 atoms moving by 2.23, 2.23, 2.00 and 2.00 Å, with its top at 0.70 eV; one from form B to form B, in which 2 atoms move, but not in step, by 2.01 and 2.00 Å, at 0.74 eV; one from form A to form B, in which 2 atoms move, but not in step, by 3.39 and 2.00 Å, at 0.75 eV.", "The easiest path, which crosses the crystal in the ab plane, takes 0.69 eV, by a calculation that rests partly on structures which only the potential relaxed.", "The potential's own barrier is rough, as any over 3 eV is, since a potential learns few cells that are so squeezed.", "In the supercell the potential has 0.75 eV for the saddle that limits its own easiest path, and on the same structures, with no atom moved, a second potential, PET-OMat, has 1.05 eV."]}, "run_times": {"this_property": ["The learned potential PET-MAD, relaxations and nudged elastic bands for an interstitial's hops, then single points of the smaller cell in PET-OMat (91 atoms, at least 33 paths, minima and saddles relaxed again with 181 atoms): 4.1 h on 16 vCPUs (AMD EPYC).", "The learned potential PET-MAD, finite-difference Hessian to precondition DFT's steps, 2 runs (91 atoms): 79 s to 2.1 min each on 4 vCPUs.", "r²SCAN single point, 4 runs (91 atoms, 75 k-points): 3.0 to 12 min each on 16 vCPUs, summing to 24 min.", "Together these used 72 vCPU-hours."]}}